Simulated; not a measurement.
{"material": "amorphous Si₀.₈Nb₀.₂O₂.₁ on 4H-SiC", "family": "amorphous insulators on GaN and silicon carbide", "design": {"channel": "4H-SiC", "host": "Si", "guest": "Nb", "share": 0.2, "nitrogen": 0}, "what": "one periodic stack of amorphous Si₀.₈Nb₀.₂O₂.₁ and 4H-SiC(0001), with two interfaces", "formula": "Nb6C120H24O75Si144", "method": "Quenched from the melt with the learned potential PET-MAD, and partly relaxed in r²SCAN with the channel's inner planes held. The barriers use this stack's line-up, HSE06 edges for the channel, and dielectric-dependent PBE0 edges for the vibrating glass. The channel is two mirrored halves, whose backs are capped with hydrogen and face each other across a gap.", "check_against_measurements": {"summary": "Barriers for holes were compared with 18 photoemission values from three groups, mostly of simple oxides on GaN. A change of insulator within one group's values was 0.63 eV off, against 1.03 eV for predicting no change, but among the metal oxides alone it was hardly better than predicting no change. Barriers for electrons failed the same check (1.6 eV off, no better than no change), and oxynitrides, the interface's own dipole and the other properties are unchecked.", "properties": {"barrier for holes": {"bar": "missed, with an error in a change of 0.63 eV, where 0.5 was allowed and predicting no change gives 1.03", "least_change_taken_as_resolved": "0.65 eV"}}, "failed": {"barrier for electrons": "an error in a change of 1.63 eV, against a bar of 0.50 and 1.60 for predicting no change"}}, "known_limit": "Against 12 measured cases on GaN and SiC, ten of this method's conduction edges were within about 0.8 eV, as often high as low. MgO's was about 3 eV too low, and that of an oxide of Al and Ti 1.5 eV too high. So a change in the barrier for electrons between insulators was no better than predicting none.", "caveats": ["By our own rule, a cell is partly crystallised if its cations' strongest Bragg peak is over half a perfect crystal's. Glassy ones have 0.15 to 0.4 of it, and some lie between.", "The hybrid's gaps of these glasses can miss those of real films by about 2 eV either way. Silica's is 9.9 eV against a measured 8.9 (Afanas'ev and Stesmans, 2000), and MgO's barriers on GaN are 2.3 eV for holes and 0.1 for electrons, against a measured 1.2 and 2.8 (Supardan and colleagues, 2019)."], "against_photoemission": "This very pair wasn't compared. In the check's SiO₂ on 4H-SiC, the insulator's conduction edge over the channel's valence edge is 0.13 eV above one group's measured value, and the barrier for holes is 0.88 eV above one group's measured value. This design may miss by another amount.", "quench_ps": 13.8, "partly_crystallised": false, "strongest_bragg_peak_of_the_cations": 0.247, "barriers_ev": {"electrons": 1.437, "holes": 2.959}, "r2scan_gap_at_one_k_point_ev": 2.838, "largest_force_left_ev_angstrom": 0.048, "structure_from_learned_potential": {"lattice_angstrom": [[9.228, 5.328, 0.0], [-9.228, 5.328, 0.0], [0.0, 0.0, 44.438]], "sites_fractional": [["Si", 0.0082, 0.5082, 0.6171], ["Si", 0.1687, 0.8345, 0.6169], ["Si", 0.0043, 0.006, 0.6175], ["Si", 0.1735, 0.3413, 0.617], ["Si", 0.3347, 0.6734, 0.6151], ["Si", 0.3307, 0.1656, 0.6176], ["Si", 0.4982, 0.4987, 0.6143], ["Si", 0.668, 0.839, 0.6173], ["Si", 0.5031, 0.0045, 0.6164], ["Si", 0.67, 0.3415, 0.6171], ["Si", 0.8353, 0.6702, 0.6164], ["Si", 0.8336, 0.1689, 0.6171], ["C", 0.1686, 0.671, 0.6009], ["C", 0.3347, 0.0015, 0.6033], ["C", 0.1686, 0.1721, 0.6027], ["C", 0.3349, 0.5058, 0.6015], ["C", 0.5029, 0.8378, 0.6021], ["C", 0.4998, 0.3318, 0.6023], ["C", 0.6673, 0.6702, 0.6033], ["C", 0.836, 0.003, 0.6029], ["C", 0.6691, 0.173, 0.6028], ["C", 0.8384, 0.5047, 0.6027], ["C", 0.0025, 0.8376, 0.6035], ["C", 0.0025, 0.3366, 0.6045], ["Si", 0.1667, 0.6674, 0.5594], ["Si", 0.3335, 0.0001, 0.5604], ["Si", 0.1669, 0.1677, 0.5602], ["Si", 0.3332, 0.5008, 0.5595], ["Si", 0.5005, 0.834, 0.5598], ["Si", 0.4997, 0.3322, 0.56], ["Si", 0.6668, 0.6678, 0.5602], ["Si", 0.8338, 0.0004, 0.5603], ["Si", 0.667, 0.168, 0.5602], ["Si", 0.8345, 0.5007, 0.5602], ["Si", 0.0005, 0.834, 0.5604], ["Si", 0.0002, 0.3337, 0.5607], ["C", 0.1667, 0.5, 0.546], ["C", 0.3333, 0.8333, 0.546], ["C", 0.1667, 1.0, 0.546], ["C", 0.3333, 0.3333, 0.546], ["C", 0.5, 0.6667, 0.546], ["C", 0.5, 0.1667, 0.546], ["C", 0.6667, 0.5, 0.546], ["C", 0.8333, 0.8333, 0.546], ["C", 0.6667, 1.0, 0.546], ["C", 0.8333, 0.3333, 0.546], ["C", 0.0, 0.6667, 0.546], ["C", 0.0, 0.1667, 0.546], ["Si", 0.1667, 0.5, 0.5034], ["Si", 0.3333, 0.8333, 0.5034], ["Si", 0.1667, 1.0, 0.5034], ["Si", 0.3333, 0.3333, 0.5034], ["Si", 0.5, 0.6667, 0.5034], ["Si", 0.5, 0.1667, 0.5034], ["Si", 0.6667, 0.5, 0.5034], ["Si", 0.8333, 0.8333, 0.5034], ["Si", 0.6667, 1.0, 0.5034], ["Si", 0.8333, 0.3333, 0.5034], ["Si", 0.0, 0.6667, 0.5034], ["Si", 0.0, 0.1667, 0.5034], ["C", 0.1667, 0.6667, 0.4892], ["C", 0.3333, 0.0, 0.4892], ["C", 0.1667, 0.1667, 0.4892], ["C", 0.3333, 0.5, 0.4892], ["C", 0.5, 0.8333, 0.4892], ["C", 0.5, 0.3333, 0.4892], ["C", 0.6667, 0.6667, 0.4892], ["C", 0.8333, 0.0, 0.4892], ["C", 0.6667, 0.1667, 0.4892], ["C", 0.8333, 0.5, 0.4892], ["C", 0.0, 0.8333, 0.4892], ["C", 0.0, 0.3333, 0.4892], ["Si", 0.1667, 0.6667, 0.4467], ["Si", 0.3333, 0.0, 0.4467], ["Si", 0.1667, 0.1667, 0.4467], ["Si", 0.3333, 0.5, 0.4467], ["Si", 0.5, 0.8333, 0.4467], ["Si", 0.5, 0.3333, 0.4467], ["Si", 0.6667, 0.6667, 0.4467], ["Si", 0.8333, 0.0, 0.4467], ["Si", 0.6667, 0.1667, 0.4467], ["Si", 0.8333, 0.5, 0.4467], ["Si", 0.0, 0.8333, 0.4467], ["Si", 0.0, 0.3333, 0.4467], ["C", 1.0, 0.5, 0.4327], ["C", 0.1667, 0.8333, 0.4327], ["C", 0.0, 0.0, 0.4327], ["C", 0.1667, 0.3333, 0.4327], ["C", 0.3333, 0.6667, 0.4327], ["C", 0.3333, 0.1667, 0.4327], ["C", 0.5, 0.5, 0.4327], ["C", 0.6667, 0.8333, 0.4327], ["C", 0.5, 1.0, 0.4327], ["C", 0.6667, 0.3333, 0.4327], ["C", 0.8333, 0.6667, 0.4327], ["C", 0.8333, 0.1667, 0.4327], ["Si", 1.0, 0.5, 0.39], ["Si", 0.1667, 0.8333, 0.39], ["Si", 0.0, 0.0, 0.39], ["Si", 0.1667, 0.3333, 0.39], ["Si", 0.3333, 0.6667, 0.39], ["Si", 0.3333, 0.1667, 0.39], ["Si", 0.5, 0.5, 0.39], ["Si", 0.6667, 0.8333, 0.39], ["Si", 0.5, 1.0, 0.39], ["Si", 0.6667, 0.3333, 0.39], ["Si", 0.8333, 0.6667, 0.39], ["Si", 0.8333, 0.1667, 0.39], ["C", 0.1667, 0.6667, 0.3758], ["C", 0.3333, 0.0, 0.3758], ["C", 0.1667, 0.1667, 0.3758], ["C", 0.3333, 0.5, 0.3758], ["C", 0.5, 0.8333, 0.3758], ["C", 0.5, 0.3333, 0.3758], ["C", 0.6667, 0.6667, 0.3758], ["C", 0.8333, 0.0, 0.3758], ["C", 0.6667, 0.1667, 0.3758], ["C", 0.8333, 0.5, 0.3758], ["C", 0.0, 0.8333, 0.3758], ["C", 0.0, 0.3333, 0.3758], ["H", 0.1667, 0.6667, 0.3518], ["H", 0.3333, 0.0, 0.3518], ["H", 0.1667, 0.1667, 0.3518], ["H", 0.3333, 0.5, 0.3518], ["H", 0.5, 0.8333, 0.3518], ["H", 0.5, 0.3333, 0.3518], ["H", 0.6667, 0.6667, 0.3518], ["H", 0.8333, 0.0, 0.3518], ["H", 0.6667, 0.1667, 0.3518], ["H", 0.8333, 0.5, 0.3518], ["H", 0.0, 0.8333, 0.3518], ["H", 0.0, 0.3333, 0.3518], ["Si", 1.0, 0.4991, 1.0], ["Si", 0.1642, 0.8341, 0.0024], ["Si", 0.9956, 0.9992, 0.0032], ["Si", 0.1667, 0.3358, 0.001], ["Si", 0.3297, 0.6663, 0.0013], ["Si", 0.3219, 0.1602, 0.9984], ["Si", 0.5033, 0.5068, 0.9982], ["Si", 0.6612, 0.8329, 0.0004], ["Si", 0.4932, 0.0015, 0.9999], ["Si", 0.6606, 0.3253, 0.9966], ["Si", 0.836, 0.6693, 0.0016], ["Si", 0.8365, 0.1671, 0.998], ["C", 0.1634, 0.6665, 0.0149], ["C", 0.3301, 0.0019, 0.0152], ["C", 0.1642, 0.1685, 0.0147], ["C", 0.3358, 0.5018, 0.0144], ["C", 0.4954, 0.8348, 0.0138], ["C", 0.4953, 0.3316, 0.0103], ["C", 0.6672, 0.6685, 0.0143], ["C", 0.8284, 0.9994, 0.0139], ["C", 0.6668, 0.1652, 0.0126], ["C", 0.8288, 0.4952, 0.0121], ["C", 0.9986, 0.8337, 0.0165], ["C", 0.9984, 0.3327, 0.0144], ["Si", 0.166, 0.6665, 0.0571], ["Si", 0.333, 0.0008, 0.0571], ["Si", 0.167, 0.1675, 0.057], ["Si", 0.3343, 0.5002, 0.0567], ["Si", 0.4991, 0.8338, 0.0566], ["Si", 0.499, 0.3329, 0.0553], ["Si", 0.6665, 0.6669, 0.0567], ["Si", 0.8321, 0.0001, 0.0567], ["Si", 0.6672, 0.1668, 0.0559], ["Si", 0.8321, 0.4981, 0.0559], ["Si", 0.9997, 0.8332, 0.0579], ["Si", 0.9993, 0.3329, 0.0567], ["C", 0.1667, 0.5, 0.0707], ["C", 0.3333, 0.8333, 0.0707], ["C", 0.1667, 1.0, 0.0707], ["C", 0.3333, 0.3333, 0.0707], ["C", 0.5, 0.6667, 0.0707], ["C", 0.5, 0.1667, 0.0707], ["C", 0.6667, 0.5, 0.0707], ["C", 0.8333, 0.8333, 0.0707], ["C", 0.6667, 1.0, 0.0707], ["C", 0.8333, 0.3333, 0.0707], ["C", 0.0, 0.6667, 0.0707], ["C", 0.0, 0.1667, 0.0707], ["Si", 0.1667, 0.5, 0.1133], ["Si", 0.3333, 0.8333, 0.1133], ["Si", 0.1667, 1.0, 0.1133], ["Si", 0.3333, 0.3333, 0.1133], ["Si", 0.5, 0.6667, 0.1133], ["Si", 0.5, 0.1667, 0.1133], ["Si", 0.6667, 0.5, 0.1133], ["Si", 0.8333, 0.8333, 0.1133], ["Si", 0.6667, 1.0, 0.1133], ["Si", 0.8333, 0.3333, 0.1133], ["Si", 0.0, 0.6667, 0.1133], ["Si", 0.0, 0.1667, 0.1133], ["C", 0.1667, 0.6667, 0.1275], ["C", 0.3333, 0.0, 0.1275], ["C", 0.1667, 0.1667, 0.1275], ["C", 0.3333, 0.5, 0.1275], ["C", 0.5, 0.8333, 0.1275], ["C", 0.5, 0.3333, 0.1275], ["C", 0.6667, 0.6667, 0.1275], ["C", 0.8333, 0.0, 0.1275], ["C", 0.6667, 0.1667, 0.1275], ["C", 0.8333, 0.5, 0.1275], ["C", 0.0, 0.8333, 0.1275], ["C", 0.0, 0.3333, 0.1275], ["Si", 0.1667, 0.6667, 0.17], ["Si", 0.3333, 0.0, 0.17], ["Si", 0.1667, 0.1667, 0.17], ["Si", 0.3333, 0.5, 0.17], ["Si", 0.5, 0.8333, 0.17], ["Si", 0.5, 0.3333, 0.17], ["Si", 0.6667, 0.6667, 0.17], ["Si", 0.8333, 0.0, 0.17], ["Si", 0.6667, 0.1667, 0.17], ["Si", 0.8333, 0.5, 0.17], ["Si", 0.0, 0.8333, 0.17], ["Si", 0.0, 0.3333, 0.17], ["C", 1.0, 0.5, 0.184], ["C", 0.1667, 0.8333, 0.184], ["C", 0.0, 0.0, 0.184], ["C", 0.1667, 0.3333, 0.184], ["C", 0.3333, 0.6667, 0.184], ["C", 0.3333, 0.1667, 0.184], ["C", 0.5, 0.5, 0.184], ["C", 0.6667, 0.8333, 0.184], ["C", 0.5, 1.0, 0.184], ["C", 0.6667, 0.3333, 0.184], ["C", 0.8333, 0.6667, 0.184], ["C", 0.8333, 0.1667, 0.184], ["Si", 1.0, 0.5, 0.2266], ["Si", 0.1667, 0.8333, 0.2266], ["Si", 0.0, 0.0, 0.2266], ["Si", 0.1667, 0.3333, 0.2266], ["Si", 0.3333, 0.6667, 0.2266], ["Si", 0.3333, 0.1667, 0.2266], ["Si", 0.5, 0.5, 0.2266], ["Si", 0.6667, 0.8333, 0.2266], ["Si", 0.5, 1.0, 0.2266], ["Si", 0.6667, 0.3333, 0.2266], ["Si", 0.8333, 0.6667, 0.2266], ["Si", 0.8333, 0.1667, 0.2266], ["C", 0.1667, 0.6667, 0.2408], ["C", 0.3333, 0.0, 0.2408], ["C", 0.1667, 0.1667, 0.2408], ["C", 0.3333, 0.5, 0.2408], ["C", 0.5, 0.8333, 0.2408], ["C", 0.5, 0.3333, 0.2408], ["C", 0.6667, 0.6667, 0.2408], ["C", 0.8333, 0.0, 0.2408], ["C", 0.6667, 0.1667, 0.2408], ["C", 0.8333, 0.5, 0.2408], ["C", 0.0, 0.8333, 0.2408], ["C", 0.0, 0.3333, 0.2408], ["H", 0.1667, 0.6667, 0.2649], ["H", 0.3333, 0.0, 0.2649], ["H", 0.1667, 0.1667, 0.2649], ["H", 0.3333, 0.5, 0.2649], ["H", 0.5, 0.8333, 0.2649], ["H", 0.5, 0.3333, 0.2649], ["H", 0.6667, 0.6667, 0.2649], ["H", 0.8333, 0.0, 0.2649], ["H", 0.6667, 0.1667, 0.2649], ["H", 0.8333, 0.5, 0.2649], ["H", 0.0, 0.8333, 0.2649], ["H", 0.0, 0.3333, 0.2649], ["O", 0.4682, 0.1609, 0.9114], ["Si", 0.666, 0.008, 0.6677], ["O", 0.4581, 0.2843, 0.8416], ["O", 0.3206, 0.7505, 0.8859], ["O", 0.1995, 0.3612, 0.6541], ["O", 0.7429, 0.7395, 0.9214], ["O", 0.8897, 0.6067, 0.9119], ["Si", 0.7508, 0.5177, 0.6745], ["O", 0.6194, 0.2389, 0.7188], ["O", 0.1569, 0.8485, 0.9659], ["O", 0.4812, 0.4761, 0.6503], ["O", 0.3132, 0.3029, 0.6978], ["O", 0.2006, 0.6877, 0.7044], ["O", 0.7835, 0.167, 0.8065], ["Si", 0.3511, 0.433, 0.6743], ["O", 0.0126, 0.373, 0.8517], ["O", 0.6398, 0.5253, 0.6982], ["Si", 0.1701, 0.4999, 0.9506], ["Si", 0.6933, 0.0656, 0.836], ["O", 0.8111, 0.1494, 0.6539], ["O", 0.5255, 0.5402, 0.9612], ["O", 0.9052, 0.3057, 0.9071], ["Si", 0.8949, 0.6219, 0.8753], ["O", 0.9903, 0.0084, 0.8532], ["O", 0.1227, 0.0223, 0.7798], ["Nb", 0.8384, 0.9057, 0.8731], ["O", 0.473, 0.013, 0.9637], ["O", 0.1228, 0.2491, 0.7587], ["O", 0.5371, 0.0268, 0.8203], ["O", 0.2964, 0.5284, 0.7962], ["O", 0.1711, 0.8156, 0.6539], ["O", 0.2812, 0.1254, 0.9614], ["O", 0.3024, 0.9461, 0.8564], ["O", 0.4923, 0.5299, 0.7446], ["O", 0.4834, 0.6681, 0.9137], ["Nb", 0.8136, 0.3908, 0.7296], ["O", 0.8573, 0.029, 0.7493], ["O", 0.6565, 0.0911, 0.9226], ["O", 0.0184, 0.0134, 0.6543], ["O", 0.6412, 0.8227, 0.9638], ["Nb", 0.1596, 0.1144, 0.6861], ["O", 0.6055, 0.285, 0.7951], ["O", 0.1448, 0.9959, 0.7188], ["O", 0.3974, 0.9495, 0.7207], ["Si", 0.1855, 0.1965, 0.7862], ["Si", 0.5928, 0.6883, 0.9404], ["O", 0.3573, 0.258, 0.7846], ["Si", 0.5648, 0.0691, 0.7253], ["Si", 0.9821, 0.1854, 0.737], ["O", 0.667, 0.7952, 0.7778], ["Si", 0.1813, 0.6785, 0.6684], ["O", 0.5396, 0.513, 0.8029], ["O", 0.8207, 0.4882, 0.7606], ["O", 0.1598, 0.2684, 0.817], ["O", 0.6017, 0.0715, 0.7608], ["Si", 0.8709, 0.3312, 0.8725], ["O", 0.2305, 0.1502, 0.8856], ["O", 0.3201, 0.6786, 0.6519], ["Nb", 0.3734, 0.1375, 0.8726], ["O", 0.1709, 0.3574, 0.9643], ["O", 0.7003, 0.9265, 0.8481], ["O", 0.9256, 0.3002, 0.7363], ["O", 0.3104, 0.6463, 0.9647], ["O", 0.8546, 0.6807, 0.9655], ["O", 0.04, 0.533, 0.6537], ["O", 0.8268, 0.4538, 0.8653], ["O", 0.9129, 0.815, 0.7509], ["O", 0.8582, 0.0339, 0.9072], ["O", 0.3266, 0.5135, 0.866], ["O", 0.6424, 0.2937, 0.9597], ["Si", 0.7844, 0.8558, 0.7499], ["O", 0.0346, 0.8852, 0.9216], ["O", 0.3785, 0.7254, 0.753], ["O", 0.686, 0.7767, 0.7199], ["O", 0.6664, 0.8637, 0.6543], ["O", 0.6796, 0.3706, 0.6538], ["Si", 0.5661, 0.6108, 0.7126], ["O", 0.5235, 0.0065, 0.6531], ["Si", 0.4963, 0.3429, 0.8067], ["Si", 0.5567, 0.1435, 0.939], ["O", 0.8586, 0.1698, 0.9613], ["O", 0.3041, 0.145, 0.6537], ["O", 0.194, 0.5064, 0.9152], ["O", 0.1682, 0.8118, 0.7538], ["O", 0.0258, 0.4997, 0.9633], ["Si", 0.131, 0.9754, 0.9512], ["O", 0.061, 0.7169, 0.8658], ["O", 0.0036, 0.9959, 0.9668], ["O", 0.0236, 0.1605, 0.7033], ["O", 0.8727, 0.5196, 0.6964], ["Si", 0.8269, 0.1483, 0.9247], ["O", 0.4229, 0.582, 0.694], ["O", 0.2199, 0.6547, 0.8336], ["O", 0.8245, 0.6601, 0.6531], ["Nb", 0.4762, 0.6267, 0.777], ["Si", 0.6277, 0.1459, 0.7932], ["Si", 0.2276, 0.77, 0.8587], ["O", 0.8147, 0.7113, 0.8658], ["Si", 0.0897, 0.9098, 0.7519], ["O", 0.659, 0.0222, 0.7035], ["Si", 0.3352, 0.6127, 0.8953], ["Si", 0.2879, 0.7874, 0.7344], ["O", 0.7313, 0.1777, 0.8635], ["Si", 0.8863, 0.7307, 0.9311], ["Nb", 0.1968, 0.4566, 0.8334]]}, "structure_after_r2scan": {"lattice_angstrom": [[9.228, 5.328, 0.0], [-9.228, 5.328, 0.0], [0.0, 0.0, 44.438]], "sites_fractional": [["Si", 0.0071, 0.5057, 0.6168], ["Si", 0.1686, 0.8321, 0.617], ["Si", 0.0034, 0.0033, 0.6175], ["Si", 0.1725, 0.339, 0.6168], ["Si", 0.3344, 0.6707, 0.6149], ["Si", 0.3302, 0.1632, 0.6175], ["Si", 0.4974, 0.4962, 0.6144], ["Si", 0.6674, 0.8366, 0.6171], ["Si", 0.5028, 0.0022, 0.6164], ["Si", 0.6695, 0.3385, 0.6167], ["Si", 0.8345, 0.6668, 0.6167], ["Si", 0.8329, 0.1666, 0.617], ["C", 0.1683, 0.6689, 0.6008], ["C", 0.3345, 0.9995, 0.6033], ["C", 0.1679, 0.17, 0.6027], ["C", 0.3347, 0.5037, 0.6015], ["C", 0.5022, 0.8356, 0.602], ["C", 0.4996, 0.33, 0.6023], ["C", 0.6669, 0.6679, 0.6036], ["C", 0.8358, 0.0011, 0.6029], ["C", 0.6686, 0.1708, 0.6027], ["C", 0.8377, 0.5025, 0.6026], ["C", 0.0017, 0.8349, 0.6038], ["C", 0.0016, 0.3344, 0.6044], ["Si", 0.1666, 0.6672, 0.5594], ["Si", 0.3336, 0.9997, 0.5604], ["Si", 0.1668, 0.1674, 0.5603], ["Si", 0.3332, 0.5005, 0.5595], ["Si", 0.5003, 0.8336, 0.5599], ["Si", 0.4995, 0.3316, 0.56], ["Si", 0.6668, 0.6674, 0.5604], ["Si", 0.8339, 0.0001, 0.5604], ["Si", 0.6668, 0.1676, 0.5602], ["Si", 0.8345, 0.5004, 0.5602], ["Si", 0.0003, 0.8334, 0.5606], ["Si", 0.0001, 0.3332, 0.5607], ["C", 0.1667, 0.5, 0.546], ["C", 0.3333, 0.8333, 0.546], ["C", 0.1667, 1.0, 0.546], ["C", 0.3333, 0.3333, 0.546], ["C", 0.5, 0.6667, 0.546], ["C", 0.5, 0.1667, 0.546], ["C", 0.6667, 0.5, 0.546], ["C", 0.8333, 0.8333, 0.546], ["C", 0.6667, 1.0, 0.546], ["C", 0.8333, 0.3333, 0.546], ["C", 0.0, 0.6667, 0.546], ["C", 0.0, 0.1667, 0.546], ["Si", 0.1667, 0.5, 0.5034], ["Si", 0.3333, 0.8333, 0.5034], ["Si", 0.1667, 1.0, 0.5034], ["Si", 0.3333, 0.3333, 0.5034], ["Si", 0.5, 0.6667, 0.5034], ["Si", 0.5, 0.1667, 0.5034], ["Si", 0.6667, 0.5, 0.5034], ["Si", 0.8333, 0.8333, 0.5034], ["Si", 0.6667, 1.0, 0.5034], ["Si", 0.8333, 0.3333, 0.5034], ["Si", 0.0, 0.6667, 0.5034], ["Si", 0.0, 0.1667, 0.5034], ["C", 0.1667, 0.6667, 0.4892], ["C", 0.3333, 0.0, 0.4892], ["C", 0.1667, 0.1667, 0.4892], ["C", 0.3333, 0.5, 0.4892], ["C", 0.5, 0.8333, 0.4892], ["C", 0.5, 0.3333, 0.4892], ["C", 0.6667, 0.6667, 0.4892], ["C", 0.8333, 0.0, 0.4892], ["C", 0.6667, 0.1667, 0.4892], ["C", 0.8333, 0.5, 0.4892], ["C", 0.0, 0.8333, 0.4892], ["C", 0.0, 0.3333, 0.4892], ["Si", 0.1667, 0.6667, 0.4467], ["Si", 0.3333, 0.0, 0.4467], ["Si", 0.1667, 0.1667, 0.4467], ["Si", 0.3333, 0.5, 0.4467], ["Si", 0.5, 0.8333, 0.4467], ["Si", 0.5, 0.3333, 0.4467], ["Si", 0.6667, 0.6667, 0.4467], ["Si", 0.8333, 0.0, 0.4467], ["Si", 0.6667, 0.1667, 0.4467], ["Si", 0.8333, 0.5, 0.4467], ["Si", 0.0, 0.8333, 0.4467], ["Si", 0.0, 0.3333, 0.4467], ["C", 1.0, 0.5, 0.4327], ["C", 0.1667, 0.8333, 0.4327], ["C", 0.0, 0.0, 0.4327], ["C", 0.1667, 0.3333, 0.4327], ["C", 0.3333, 0.6667, 0.4327], ["C", 0.3333, 0.1667, 0.4327], ["C", 0.5, 0.5, 0.4327], ["C", 0.6667, 0.8333, 0.4327], ["C", 0.5, 1.0, 0.4327], ["C", 0.6667, 0.3333, 0.4327], ["C", 0.8333, 0.6667, 0.4327], ["C", 0.8333, 0.1667, 0.4327], ["Si", 1.0, 0.5, 0.39], ["Si", 0.1667, 0.8333, 0.39], ["Si", 0.0, 0.0, 0.39], ["Si", 0.1667, 0.3333, 0.39], ["Si", 0.3333, 0.6667, 0.39], ["Si", 0.3333, 0.1667, 0.39], ["Si", 0.5, 0.5, 0.39], ["Si", 0.6667, 0.8333, 0.39], ["Si", 0.5, 1.0, 0.39], ["Si", 0.6667, 0.3333, 0.39], ["Si", 0.8333, 0.6667, 0.39], ["Si", 0.8333, 0.1667, 0.39], ["C", 0.1667, 0.6667, 0.3758], ["C", 0.3333, 0.0, 0.3758], ["C", 0.1667, 0.1667, 0.3758], ["C", 0.3333, 0.5, 0.3758], ["C", 0.5, 0.8333, 0.3758], ["C", 0.5, 0.3333, 0.3758], ["C", 0.6667, 0.6667, 0.3758], ["C", 0.8333, 0.0, 0.3758], ["C", 0.6667, 0.1667, 0.3758], ["C", 0.8333, 0.5, 0.3758], ["C", 0.0, 0.8333, 0.3758], ["C", 0.0, 0.3333, 0.3758], ["H", 0.1667, 0.6667, 0.3518], ["H", 0.3333, 0.0, 0.3518], ["H", 0.1667, 0.1667, 0.3518], ["H", 0.3333, 0.5, 0.3518], ["H", 0.5, 0.8333, 0.3518], ["H", 0.5, 0.3333, 0.3518], ["H", 0.6667, 0.6667, 0.3518], ["H", 0.8333, 0.0, 0.3518], ["H", 0.6667, 0.1667, 0.3518], ["H", 0.8333, 0.5, 0.3518], ["H", 0.0, 0.8333, 0.3518], ["H", 0.0, 0.3333, 0.3518], ["Si", 0.0003, 0.4978, 0.9999], ["Si", 0.1642, 0.8321, 0.0024], ["Si", 0.9956, 0.9973, 0.0028], ["Si", 0.1668, 0.3347, 0.0007], ["Si", 0.3301, 0.6648, 0.0013], ["Si", 0.3217, 0.1578, 0.998], ["Si", 0.5034, 0.504, 0.9986], ["Si", 0.6614, 0.8302, 0.0003], ["Si", 0.4937, 0.9992, 1.0], ["Si", 0.6608, 0.3228, 0.9965], ["Si", 0.8357, 0.6673, 0.002], ["Si", 0.8372, 0.165, 0.9984], ["C", 0.1639, 0.6653, 0.0149], ["C", 0.3305, 0.9999, 0.0151], ["C", 0.1641, 0.1671, 0.0143], ["C", 0.336, 0.5001, 0.0144], ["C", 0.4962, 0.8331, 0.0137], ["C", 0.4954, 0.3293, 0.0102], ["C", 0.6673, 0.6665, 0.0146], ["C", 0.8285, 0.997, 0.0139], ["C", 0.6672, 0.1634, 0.0127], ["C", 0.8289, 0.4934, 0.0121], ["C", 0.9988, 0.8323, 0.0165], ["C", 0.9986, 0.3315, 0.0144], ["Si", 0.166, 0.6664, 0.057], ["Si", 0.3329, 0.0005, 0.0569], ["Si", 0.167, 0.1673, 0.0567], ["Si", 0.3342, 0.4999, 0.0566], ["Si", 0.4991, 0.8334, 0.0565], ["Si", 0.4987, 0.3322, 0.0552], ["Si", 0.6666, 0.6667, 0.0568], ["Si", 0.832, 0.9995, 0.0566], ["Si", 0.6673, 0.1664, 0.0558], ["Si", 0.8321, 0.4975, 0.0559], ["Si", 0.9998, 0.8331, 0.0578], ["Si", 0.9993, 0.3327, 0.0566], ["C", 0.1667, 0.5, 0.0707], ["C", 0.3333, 0.8333, 0.0707], ["C", 0.1667, 1.0, 0.0707], ["C", 0.3333, 0.3333, 0.0707], ["C", 0.5, 0.6667, 0.0707], ["C", 0.5, 0.1667, 0.0707], ["C", 0.6667, 0.5, 0.0707], ["C", 0.8333, 0.8333, 0.0707], ["C", 0.6667, 1.0, 0.0707], ["C", 0.8333, 0.3333, 0.0707], ["C", 0.0, 0.6667, 0.0707], ["C", 0.0, 0.1667, 0.0707], ["Si", 0.1667, 0.5, 0.1133], ["Si", 0.3333, 0.8333, 0.1133], ["Si", 0.1667, 1.0, 0.1133], ["Si", 0.3333, 0.3333, 0.1133], ["Si", 0.5, 0.6667, 0.1133], ["Si", 0.5, 0.1667, 0.1133], ["Si", 0.6667, 0.5, 0.1133], ["Si", 0.8333, 0.8333, 0.1133], ["Si", 0.6667, 1.0, 0.1133], ["Si", 0.8333, 0.3333, 0.1133], ["Si", 0.0, 0.6667, 0.1133], ["Si", 0.0, 0.1667, 0.1133], ["C", 0.1667, 0.6667, 0.1275], ["C", 0.3333, 0.0, 0.1275], ["C", 0.1667, 0.1667, 0.1275], ["C", 0.3333, 0.5, 0.1275], ["C", 0.5, 0.8333, 0.1275], ["C", 0.5, 0.3333, 0.1275], ["C", 0.6667, 0.6667, 0.1275], ["C", 0.8333, 0.0, 0.1275], ["C", 0.6667, 0.1667, 0.1275], ["C", 0.8333, 0.5, 0.1275], ["C", 0.0, 0.8333, 0.1275], ["C", 0.0, 0.3333, 0.1275], ["Si", 0.1667, 0.6667, 0.17], ["Si", 0.3333, 0.0, 0.17], ["Si", 0.1667, 0.1667, 0.17], ["Si", 0.3333, 0.5, 0.17], ["Si", 0.5, 0.8333, 0.17], ["Si", 0.5, 0.3333, 0.17], ["Si", 0.6667, 0.6667, 0.17], ["Si", 0.8333, 0.0, 0.17], ["Si", 0.6667, 0.1667, 0.17], ["Si", 0.8333, 0.5, 0.17], ["Si", 0.0, 0.8333, 0.17], ["Si", 0.0, 0.3333, 0.17], ["C", 1.0, 0.5, 0.184], ["C", 0.1667, 0.8333, 0.184], ["C", 0.0, 0.0, 0.184], ["C", 0.1667, 0.3333, 0.184], ["C", 0.3333, 0.6667, 0.184], ["C", 0.3333, 0.1667, 0.184], ["C", 0.5, 0.5, 0.184], ["C", 0.6667, 0.8333, 0.184], ["C", 0.5, 1.0, 0.184], ["C", 0.6667, 0.3333, 0.184], ["C", 0.8333, 0.6667, 0.184], ["C", 0.8333, 0.1667, 0.184], ["Si", 1.0, 0.5, 0.2266], ["Si", 0.1667, 0.8333, 0.2266], ["Si", 0.0, 0.0, 0.2266], ["Si", 0.1667, 0.3333, 0.2266], ["Si", 0.3333, 0.6667, 0.2266], ["Si", 0.3333, 0.1667, 0.2266], ["Si", 0.5, 0.5, 0.2266], ["Si", 0.6667, 0.8333, 0.2266], ["Si", 0.5, 1.0, 0.2266], ["Si", 0.6667, 0.3333, 0.2266], ["Si", 0.8333, 0.6667, 0.2266], ["Si", 0.8333, 0.1667, 0.2266], ["C", 0.1667, 0.6667, 0.2408], ["C", 0.3333, 0.0, 0.2408], ["C", 0.1667, 0.1667, 0.2408], ["C", 0.3333, 0.5, 0.2408], ["C", 0.5, 0.8333, 0.2408], ["C", 0.5, 0.3333, 0.2408], ["C", 0.6667, 0.6667, 0.2408], ["C", 0.8333, 0.0, 0.2408], ["C", 0.6667, 0.1667, 0.2408], ["C", 0.8333, 0.5, 0.2408], ["C", 0.0, 0.8333, 0.2408], ["C", 0.0, 0.3333, 0.2408], ["H", 0.1667, 0.6667, 0.2649], ["H", 0.3333, 0.0, 0.2649], ["H", 0.1667, 0.1667, 0.2649], ["H", 0.3333, 0.5, 0.2649], ["H", 0.5, 0.8333, 0.2649], ["H", 0.5, 0.3333, 0.2649], ["H", 0.6667, 0.6667, 0.2649], ["H", 0.8333, 0.0, 0.2649], ["H", 0.6667, 0.1667, 0.2649], ["H", 0.8333, 0.5, 0.2649], ["H", 0.0, 0.8333, 0.2649], ["H", 0.0, 0.3333, 0.2649], ["O", 0.4741, 0.1503, 0.9106], ["Si", 0.6659, 0.004, 0.6675], ["O", 0.4587, 0.2684, 0.841], ["O", 0.3411, 0.7484, 0.8835], ["O", 0.1972, 0.3581, 0.654], ["O", 0.7425, 0.7285, 0.9213], ["O", 0.89, 0.5938, 0.9139], ["Si", 0.7513, 0.5089, 0.6746], ["O", 0.6154, 0.2241, 0.7219], ["O", 0.1555, 0.8444, 0.9657], ["O", 0.4777, 0.4699, 0.6503], ["O", 0.3099, 0.2961, 0.6975], ["O", 0.1978, 0.6768, 0.7041], ["O", 0.7846, 0.1495, 0.8068], ["Si", 0.3477, 0.4267, 0.6741], ["O", 0.0135, 0.3599, 0.8522], ["O", 0.6372, 0.5148, 0.6977], ["Si", 0.1712, 0.5006, 0.9504], ["Si", 0.6991, 0.0511, 0.8369], ["O", 0.81, 0.1458, 0.6538], ["O", 0.5274, 0.5344, 0.9617], ["O", 0.9096, 0.2976, 0.9077], ["Si", 0.9026, 0.6094, 0.8773], ["O", 0.0033, 0.0013, 0.8544], ["O", 0.1198, 0.0078, 0.7795], ["Nb", 0.8524, 0.8992, 0.8747], ["O", 0.4747, 0.0086, 0.9637], ["O", 0.1229, 0.2372, 0.7588], ["O", 0.5403, 0.0053, 0.8216], ["O", 0.3032, 0.5139, 0.797], ["O", 0.1719, 0.8122, 0.654], ["O", 0.2798, 0.1209, 0.961], ["O", 0.2978, 0.9323, 0.8553], ["O", 0.4914, 0.5162, 0.7438], ["O", 0.4837, 0.6545, 0.9139], ["Nb", 0.8104, 0.3783, 0.7307], ["O", 0.8589, 0.0159, 0.749], ["O", 0.6621, 0.0836, 0.9234], ["O", 0.0163, 0.0084, 0.6543], ["O", 0.6421, 0.8166, 0.9635], ["Nb", 0.1579, 0.1061, 0.6859], ["O", 0.6013, 0.2597, 0.7945], ["O", 0.1442, 0.9857, 0.7185], ["O", 0.3984, 0.9346, 0.7208], ["Si", 0.1841, 0.1821, 0.7862], ["Si", 0.5942, 0.6807, 0.9407], ["O", 0.3557, 0.2414, 0.7843], ["Si", 0.5646, 0.0539, 0.7264], ["Si", 0.9817, 0.1742, 0.7373], ["O", 0.6698, 0.7803, 0.7776], ["Si", 0.1802, 0.6734, 0.6681], ["O", 0.5452, 0.4951, 0.8015], ["O", 0.8212, 0.4772, 0.7617], ["O", 0.1584, 0.2528, 0.8171], ["O", 0.5985, 0.0441, 0.7617], ["Si", 0.8733, 0.3197, 0.8731], ["O", 0.2362, 0.1379, 0.8864], ["O", 0.319, 0.6738, 0.6517], ["Nb", 0.3765, 0.1237, 0.8723], ["O", 0.1727, 0.3583, 0.9639], ["O", 0.7138, 0.9172, 0.8495], ["O", 0.9213, 0.2862, 0.7376], ["O", 0.3114, 0.6457, 0.9646], ["O", 0.8535, 0.6775, 0.966], ["O", 0.0379, 0.53, 0.6534], ["O", 0.8276, 0.4418, 0.8667], ["O", 0.9127, 0.8001, 0.75], ["O", 0.8672, 0.0289, 0.9081], ["O", 0.3252, 0.4982, 0.8665], ["O", 0.6437, 0.2886, 0.9596], ["Si", 0.7856, 0.8427, 0.7495], ["O", 0.0321, 0.8769, 0.9213], ["O", 0.3748, 0.7075, 0.7527], ["O", 0.6852, 0.7661, 0.7197], ["O", 0.6658, 0.86, 0.6541], ["O", 0.6795, 0.3637, 0.6535], ["Si", 0.5645, 0.6008, 0.7122], ["O", 0.5236, 0.0033, 0.6531], ["Si", 0.4967, 0.3241, 0.8058], ["Si", 0.5617, 0.1376, 0.9391], ["O", 0.8631, 0.166, 0.962], ["O", 0.3029, 0.1399, 0.6537], ["O", 0.1945, 0.5107, 0.9149], ["O", 0.1688, 0.8, 0.7536], ["O", 0.0269, 0.4992, 0.9632], ["Si", 0.13, 0.9707, 0.9508], ["O", 0.0715, 0.6946, 0.8702], ["O", 0.0031, 0.9913, 0.9664], ["O", 0.0239, 0.1548, 0.7032], ["O", 0.8681, 0.5053, 0.6973], ["Si", 0.8324, 0.1411, 0.9255], ["O", 0.4217, 0.5753, 0.694], ["O", 0.2197, 0.6401, 0.8331], ["O", 0.8253, 0.6523, 0.6535], ["Nb", 0.4797, 0.6111, 0.7769], ["Si", 0.6262, 0.1221, 0.7938], ["Si", 0.2339, 0.7579, 0.8584], ["O", 0.8323, 0.7065, 0.867], ["Si", 0.0896, 0.8972, 0.7512], ["O", 0.6611, 0.0154, 0.7035], ["Si", 0.339, 0.6042, 0.8949], ["Si", 0.2873, 0.7727, 0.7343], ["O", 0.7347, 0.1661, 0.8638], ["Si", 0.8859, 0.7211, 0.9316], ["Nb", 0.197, 0.4425, 0.8335]]}, "definitions": "The barrier for holes is the channel's valence edge less the insulator's, and that for electrons is the insulator's conduction edge less the channel's. By our own rule, the glass's valence edge passes over one filled level for every 20 anions, which in oxides usually puts it 0.2 to 0.7 eV under the highest, and with nitrogen can put it further. Its conduction edge passes over up to as many empty levels that are spread over fewer than ten atoms.", "run_times": ["r²SCAN and HSE06 on the channel's crystal (8 atoms): 8 s on 16 vCPUs (Intel Xeon).", "melt, quench and vibrations of the glass with PET-MAD, 6 runs (124 atoms): 2,899 to 3,081 s each on 4 vCPUs (AMD EPYC).", "r²SCAN relaxation of the glass in the DFT code, 6 runs (124 atoms): 140 to 520 s each on 16 vCPUs (AMD EPYC, Intel Xeon).", "levels of the glass in the DFT code, once with HSE06 and twice with dielectric-dependent PBE0, 6 runs (124 atoms): 265 to 949 s each on 16 vCPUs (AMD EPYC, Intel Xeon).", "melt and quench of the insulator on the channel with PET-MAD, 10 runs (273 atoms): 760 to 2,359 s each on 16 vCPUs (AMD EPYC, Intel Xeon).", "r²SCAN relaxation of the stack in the DFT code, 10 runs (369 atoms): 163 to 709 s each on 16 vCPUs (AMD EPYC, Intel Xeon)."]}